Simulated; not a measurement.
{"formula": "SnO2", "space_group": "Pbcn", "property": "point defect", "of": {"defect": "Cl on O's site"}, "method": {"name": "HSE06 supercell at one k-point, with the atoms held where r²SCAN left them after a search in PBEsol, and corrected for its size", "program": "VASP 6.6.1, with our DFT code for the band gap and the permittivities, and pydefect 0.10.1 for the correction"}, "notes": ["Charges from +1 to −1 were calculated, in a supercell of 96 atoms whose images lie 11.1 Å apart. There, at one mean-value k-point, away from Γ, VASP relaxed ten defect structures with PBEsol, and then, with r²SCAN, the best at each charge that the defect held. A relaxation stops, often at its first step in the second functional, once it is predicted to gain under 4 meV more in the first or 8 meV in the second, and that gain is counted. One that runs out of steps may have up to 50 meV left. The size correction (after Kumagai and Oba) uses a static permittivity of 11.4 to 12.0 by axis.", "Only the nearest neighbours are listed, so longer bonds may be left out.", "The remaining notes are on the crystal's structure and ground state.", "The gap of an oxide of Zn, Cd, In or tetravalent Sn in r²SCAN is often half the real one."], "caution": "Some of these results are doubtful; see the notes after them.", "values": {"host_band_gap_eV": 3.13, "stable_charges": [1, 0], "transition_levels": [{"charges": "+1/0", "above_valence_band_eV": 3.11, "below_conduction_band_eV": 0.02, "kind": "shallow donor"}]}, "measured": ["Measured on SnO2 (rutile, P42/mnm): defect level below the conduction band 0.12 eV (for Cl, donor)."], "structure": {"cell": {"a": 4.731, "b": 5.745, "c": 5.239}, "sites": [["Sn", "4c", 0, 0.1651, 0.25], ["O", "8d", 0.2298, 0.1077, 0.5789]], "relaxed_in": "r²SCAN", "starting_structure": "a calculated one from the Open Quantum Materials Database"}, "ground_state": {"method": "r²SCAN", "program": "our DFT code", "energy_above_hull_meV_per_atom": 17, "magnetic_order": "none"}, "notes_on_the_results": {"notes": ["VASP then ran HSE06 on two of the defect's structures and on the perfect cell, with the atoms held. Those are the states that were stable in r²SCAN or might become so, and the hybrid hasn't tested any other charge. The valence-band top is the perfect cell's highest level, moved by r²SCAN's step from its k-point to the true top, and the gap of 3.1 eV is HSE06's by our DFT code. These values leave out spin–orbit coupling, which hardly changes the ground state's gap.", "As the Fermi level rises through the gap, the defect's charge goes from +1 to 0. (+1/0) is shallow: no deeper state of its electron was found, and a hydrogen-like model with a calculated band mass of 0.21 free-electron masses binds it by roughly 0.022 eV. No negative state was found to be stable in the gap.", "Counting from the valence-band top, the study from r²SCAN's energies, in the same gap, has (+1/0) shallow, about 0.022 eV from the conduction-band bottom by a hydrogen-like model.", "At a charge of +1, it has 3 Sn at 2.34 to 2.46 Å and 4 O at 2.73 to 2.84 Å, where O had 3 Sn at 2.04 to 2.11 Å and 3 O at 2.63 to 2.90 Å, and lies 0.3 Å off the site.", "In HSE06 some of the charge is in a band at a charge of 0, so that state is left out.", "At a charge of −1 the extra electrons spread widely from each of the search's usual starting structures that settled in PBEsol, whose conduction band lies too low. So four distorted starting structures were relaxed again at a k-point where that band lies 1.23 eV higher. None gave a settled structure with those electrons localised in the gap. A DX centre isn't ruled out.", "These further numbers aren't settled. A state at a charge of 0 isn't counted, since some of the charge is in a band. If it is counted, then by HSE06's own states, at +1 and 0, (+1/0) lies 0.52 eV inside the conduction band. The energy of so spread an electron depends on the cell. At its one k-point, the perfect crystal's lowest empty level lies 0.79 eV above the conduction-band bottom, and the electron gains up to 0.11 eV by exchange with itself.", "A shallow level's depth isn't the hybrid's own, since the model takes its mass and permittivity from the study in r²SCAN. HSE06 often makes so wide a gap too narrow, by a few tenths of an eV or, in the widest, by over 2 eV, so levels may lie further from one edge or both than is given, and one just inside the true gap may be missed.", "The remaining notes are on the crystal's structure and ground state.", "The crystal lies 17 meV per atom above another structure of this formula, one from the Materials Project in space group P4_2/mnm."], "on_the_method": {"known_error": "Twenty donors' levels were 0.13 eV from measured ones on average, but the eight deeper than 0.1 eV were 0.3 off and the worst 1.2."}}, "run_times": {"this_property": ["Our DFT code, r²SCAN single point (12 atoms, 72 k-points): 7 s on 4 vCPUs (Intel Xeon Platinum 8488C).", "Our DFT code, HSE06 single point with band energies (12 atoms, 64 k-points, bands at 2 k-points): 21 s on 16 vCPUs (Intel Xeon 6975P-C).", "Our DFT code, r²SCAN single point with band energies (12 atoms, 128 k-points, bands at 4 k-points): 5 s on 4 vCPUs (AMD EPYC).", "Our DFT code, r²SCAN DFPT Γ-point phonons, permittivity and Born charges with their ground state (12 atoms, 120 k-points, further k-points of its own for the field's response): 2.6 min on 4 vCPUs (Intel Xeon 6975P-C).", "pydefect, finite-size charge corrections, 10 runs: 2 to 4 s each on 4 vCPUs, summing to 22 s.", "Its runs, timed or not, include those on the perfect crystal, and the semilocal search for the defect's structures."]}}